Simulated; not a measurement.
{"formula": "Tl2AsOF5", "space_group": "I4mm", "property": "refractive index and optical absorption", "method": {"name": "r²SCAN+rVV10 by independent particles, moved to HSE06's gap, without excitons, local fields, phonons or spin–orbit coupling", "program": "dft", "known_error": "In our tests on 54 crystals with direct gaps over 1.2 eV, it missed the refractive index measured below the gap by 3% on average, while Abbe numbers were about a quarter too high, and absorption near the edge was often only half the measured."}, "notes": ["If p, d or f levels of Tl form a band edge, spin–orbit coupling mixes them, which can shrink the spread between polarisations.", "The onsets share the error of HSE06's gap. In our tests on ten halides of Tl or Pb, HSE06 without spin–orbit coupling missed the measured gap by 0.3 eV on average, either way.", "In our tests on five halides of Tl or Pb, HSE06's gap with the coupling was 0.4 to 1.0 eV narrower than the measured one.", "Coordinates of k are in the reciprocal axes of the conventional cell.", "The remaining notes are on the crystal's structure and ground state.", "The gap of a halide in r²SCAN+rVV10 is typically 25 to 35% too narrow, by our tests.", "With spin–orbit coupling a gap in r²SCAN+rVV10 is usually too narrow, so it needn't be nearer the real one than the gap without."], "caution": "Some of these results are doubtful; see the notes after them.", "values": {"refractive_index_at_long_wavelengths": 1.75, "electronic_permittivity": 3.07, "refractive_index_at_589_nm": 1.79, "refractive_index_at_589_nm_by_polarisation": {"across c": 1.8, "along c": 1.76}, "birefringence_at_long_wavelengths": 0.029, "birefringence_at_589_nm": 0.037, "abbe_number": 32, "onset_of_direct_absorption_at_1_per_μm_eV": 4.55, "onset_above_band_gap_eV": 0.0, "onset_of_direct_absorption_at_10_per_μm_eV": 4.99, "direct_absorption_at_589_nm_per_μm": 0, "efficiency_of_an_ideal_solar_cell_0.5_μm_thick_by_direct_absorption_percent": 0.0}, "structure": {"cell": {"a": 5.721, "c": 9.189}, "sites": [["Tl", "4b", 0, 0.5, 0], ["As", "2a", 0, 0, 0.2369], ["O", "2a", 0, 0, 0.055], ["F", "2a", 0, 0, 0.4361], ["F", "8c", 0.2202, 0.2202, 0.2594]], "relaxed_in": "r²SCAN+rVV10", "starting_structure": "a calculated one from the Alexandria database"}, "ground_state": {"method": "r²SCAN+rVV10", "program": "dft", "energy_above_hull_meV_per_atom": 30, "magnetic_order": "none"}, "notes_on_the_results": {"notes": ["Every transition is moved up by 0.89 eV, which makes the least direct gap 4.55 eV, as in HSE06. That is also its band gap.", "The transition across r²SCAN+rVV10's least direct gap, at the zone-boundary point k = (0.5, 0.5, 0), is allowed: its Kane energy 2|p|²/m is 1.66 eV, as a mean over polarisations (2.5 across c and 0.00 along c).", "Some polarisation reaches 1 per μm at 4.55 eV, and at 5.06 eV all of them do, a spread of 0.52 eV. By axis, it is first reached at 4.55 eV across c and 5.06 eV along c.", "Up to 12 eV, the mean ε₂, smoothed by 0.1 eV, has peaks of 1.2 at 5.4 eV, 3.4 at 7.0 eV, 4.1 at 9.0 eV and 2.4 at 11.4 eV.", "Spin–orbit coupling, which is left out, narrows the least direct gap by 0.17 eV, and may move the onsets by as much."]}, "run_times": {"this_property": ["HSE06 single point with band energies (9 atoms, 32 k-points, bands at 2 k-points): 15 s on 16 vCPUs (Intel Xeon).", "r²SCAN+rVV10 single point with independent-particle optics (9 atoms, 5×5×5 k-mesh, 72 bands, k·p interpolation between the k-points): 28 s on 4 vCPUs (Intel Xeon).", "r²SCAN+rVV10 single point with independent-particle optics (9 atoms, 5×5×5 k-mesh, 1 k-point for the optics, 18 empty bands): 29 s on 4 vCPUs (Intel Xeon).", "Together these used 7.8 vCPU-minutes."]}}